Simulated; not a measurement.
{"formula": "V3SiC", "space_group": "Pnma", "property": "surface energy and work function", "of": {"face": "(1 0 2)", "termination": "Si, with V at 0.36 Å beneath it as cut"}, "method": {"name": "r²SCAN on a slab", "program": "dft", "known_error": "In our r²SCAN tests, work functions were 0.2 eV too low on average and up to 0.7 (37 faces of 16 crystals), and five elements' mean surface energies within 21% of measurement; compounds' are untested."}, "notes": ["The surface stress is rough: in our test on one face of a metal, it went from 0.8 to 1.9 N/m with the mesh and the thickness.", "The cut breaks 26.5 V–Si (2.47 to 2.77 Å), 22.7 V–V (2.65 to 2.84 Å) and 3.8 V–C (2.00 Å) bonds per nm², for the two new faces together.", "The slab is bare and stoichiometric. A learned potential (PET-OMat) chose its cut and starting positions, from which r²SCAN relaxed it. A reconstruction may have been missed, and no other thickness was tried."], "structure": {"cell": {"a": 6.778, "b": 3.014, "c": 11.146}, "sites": [["V", "4c", 0.0246, 0.25, 0.1057], ["V", "4c", 0.161, 0.25, 0.5042], ["V", "4c", 0.2982, 0.25, 0.7906], ["Si", "4c", 0.4171, 0.25, 0.1742], ["C", "4c", 0.1567, 0.25, 0.945]], "relaxed_in": "r²SCAN", "starting_structure": "a guess, made by putting other elements into another crystal's structure, and relaxing or resizing it with learned potentials", "slab": {"atoms": 60, "thickness_A": 12.9, "surface_cell": {"a": 3.01, "b": 17.55, "gamma": 90.0}}}, "values": {"surface_energy_J_per_m2": 2.85, "work_function_eV": 4.39, "tensile_surface_stress_averaged_over_directions_N_per_m": 2.3, "outer_atoms_move_out_from_slab_middle_A": {"Si": -0.07}}, "ground_state": {"method": "r²SCAN", "program": "dft", "energy_above_hull_meV_per_atom": 0, "magnetic_order": "none"}, "run_times": {"this_property": ["The learned potential PET-OMat, first guess at the structure, which DFT may not use (20 atoms): 10 s on 4 vCPUs (AMD EPYC).", "The learned potential PET-OMat, screening and relaxations of candidate slabs, 4 runs: from 49 s (at most 112 atoms, 1 face) to 3.5 min (at most 112 atoms, 12 faces) on 16 vCPUs (AMD EPYC), summing to 7.3 min.", "r²SCAN relaxation in a fixed cell, 3 runs (cell with vacuum): from 24 s (20 atoms, 72 k-points, 5 steps) to 61 s (60 atoms, 36 k-points, 6 steps) on 16 vCPUs (AMD EPYC), summing to 2.4 min.", "r²SCAN single point, 6 runs: from 23 s (20 atoms, 144 k-points, cell with vacuum) to 59 s (60 atoms, 72 k-points, cell with vacuum) on 16 vCPUs (AMD EPYC), summing to 3.4 min.", "Together these used 3.5 vCPU-hours.", "These runs were for 3 cuts of its faces together."]}}